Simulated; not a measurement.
{"formula": "Zn3BeTe4", "space_group": "I-42m", "property": "point defect", "of": {"defect": "Al on Be's site"}, "method": {"name": "r²SCAN+rVV10 supercell at one k-point, searched from several starting structures in PBEsol, corrected for its size, and set against HSE06's band edges", "program": "VASP 6.6.1, with our DFT code for the band edges and the permittivity, and pydefect 0.10.1 for the correction"}, "notes": ["Charges from +1 to −1 were calculated, in a supercell of 48 atoms whose images lie 11.2 Å apart. There, at one mean-value k-point, away from Γ, VASP relaxed twelve defect structures with PBEsol, and then, with r²SCAN+rVV10, the best at each charge that the defect held. A relaxation stops, often at its first step in the second functional, once it is predicted to gain under 4 meV more in the first or 8 meV in the second, and that gain is counted. One that runs out of steps may have up to 50 meV left. The size correction (after Kumagai and Oba) uses a static permittivity of 9.8 to 9.9 by axis.", "The remaining notes are on the crystal's structure and ground state.", "The gap in r²SCAN+rVV10 is typically 20 to 30% too narrow, by our tests.", "With spin–orbit coupling a gap in r²SCAN+rVV10 is usually too narrow, so it needn't be nearer the real one than the gap without."], "caution": "Some of these results are doubtful; see the notes after them.", "values": {"host_band_gap_eV": 2.78, "stable_charges": [1, -1], "transition_levels": [{"charges": "+1/-1", "above_valence_band_eV": 2.23, "below_conduction_band_eV": 0.55}], "formation_energy_with_fermi_level_at_valence_band_top_eV": {"+1": -0.84, "-1": 3.62}, "formation_energy_with_fermi_level_in_mid_gap_eV": 0.55, "growth_for_these_energies": {"favours_the_defect": "most", "chemical_potentials_from_elements_at_0_K_eV": {"Al": -0.01, "Be": 0.0}, "in_equilibrium_with": ["the phases into which the crystal would decompose, in its place", "elemental Be", "solid BeTe from the Materials Project", "solid ZnTe from the Materials Project", "solid ZnAl₂Te₄ from the Materials Project"]}}, "structure": {"cell": {"a": 5.972, "c": 11.918}, "sites": [["Zn", "2a", 0, 0, 0], ["Zn", "4d", 0, 0.5, 0.25], ["Be", "2b", 0, 0, 0.5], ["Te", "8i", 0.2368, 0.2368, 0.3802]], "relaxed_in": "r²SCAN+rVV10", "starting_structure": "a calculated one from the Alexandria database"}, "ground_state": {"method": "r²SCAN+rVV10", "program": "our DFT code", "energy_above_hull_meV_per_atom": 6, "magnetic_order": "none"}, "notes_on_the_results": {"notes": ["Aligned by the mean electrostatic potential, HSE06's valence-band top lies 0.26 eV below r²SCAN+rVV10's, and its conduction-band bottom 0.23 eV above r²SCAN+rVV10's, whose gap is 2.29 eV with the supercell's settings. These values leave out spin–orbit coupling, which narrows the ground state's gap by 0.27 eV. Unless it is said below, a deep level stays put while those edges move, so its depth changes by that edge's shift.", "The level (+1/−1) takes more than one electron at once (negative U), and there the charge 0 lies 0.37 eV higher with its electron self-trapped (and its self-interaction taken out).", "At a charge of +1, it has 4 Te at 2.60 Å, where Be had 4 Te at 2.46 Å. At a charge of −1, it has 3 Te at 2.75 Å and 3 Zn at 2.79 to 2.92 Å, where Be had 4 Te at 2.46 Å (of which 1 Te is now 4.29 Å away), and lies 1.9 Å off the site.", "These energies put the crystal 6 meV per atom above its competing phases of other formulas, which is within the functional's error, so it is taken as level with them, which narrows the chemical potentials' range or fixes them.", "The following capture's numbers are only for information, and aren't settled, since one of its two states is never stable. At a charge of 0 the defect can capture a hole from the valence-band top, which frees 2.60 eV. The atoms then move, by 3.6 amu^½ Å in mass-weighted distance, and give 0.30 eV to phonons, so the emission peaks at 2.29 eV. Of that relaxation, 0.05 eV is the correction for the cell's size, mostly for the ions' polarisation beyond it. The motion and its forces are only those within the cell. By the forces that set off that motion, the phonons' mean energy is 19 meV, and so the Huang–Rhys factor is 16. That makes the band 0.18 eV wide at half its height in the cold, and 0.30 eV at 300 K. The two states' parabolas cross 4.3 eV up, which is the classical barrier to capture without light. Any error in HSE06's gap passes into these energies. This capture is at the level (+1/0), 2.60 eV above the valence-band top and 0.19 eV below the conduction-band bottom. That isn't among the levels above, since the state at a charge of 0 misses being stable by 0.37 eV where it comes nearest. In that state the electron traps itself. 27% of its orbital is on one Al, with 39% in all on four Te nearby. The Al's 4 bonds to Te, of 2.60 Å, lengthen by 0.12 Å.", "With the Fermi level at the valence-band top, the formation energy is 1.76 eV at a charge of 0. By these runs that charge is never stable.", "With the Fermi level less than 0.84 eV above the valence-band top its energy is below zero, so it would form until it had pushed the Fermi level back.", "Only the nearest neighbours are listed, so longer bonds may be left out. HSE06 often makes so wide a gap too narrow, by a few tenths of an eV or, in the widest, by over 2 eV, so levels may lie further from one edge or both than is given, and one just inside the true gap may be missed. The edges' error also passes into the formation energies of charged states, and of those with a shallow or localised carrier."], "on_the_method": {"known_error": "Twenty donors' levels were 0.15 eV from measured ones on average, but the seven deeper than 0.1 eV were 0.4 off and the worst 1.4; formation energies were 0.5 eV off for Schottky and Frenkel pairs, nearly all in halides, and a like calculation of neutral oxygen vacancies was 0.8 eV off."}}, "run_times": {"this_property": ["Our DFT code, r²SCAN single point, 2 runs (8 atoms): 8 s (200 k-points) and 13 s (75 k-points) on 4 vCPUs.", "Our DFT code, r²SCAN single point with band energies, 2 runs (8 atoms, 75 k-points): 8 s (bands at 25 k-points) and 21 s (bands at 49 k-points) on 4 vCPUs.", "Our DFT code, HSE06 single point with band energies (8 atoms, 75 k-points, bands at 4 k-points): 79 s on 16 vCPUs (AMD EPYC).", "Our DFT code, r²SCAN single point with band energies (8 atoms, 5×5×5 k-mesh, bands at 4 k-points): 10 s on 4 vCPUs (AMD EPYC).", "Our DFT code, r²SCAN DFPT Γ-point phonons, permittivity and Born charges with their ground state (8 atoms, 75 k-points, 7×7×7 k-mesh for the density and further k-points of its own for the field's response): 51 s on 16 vCPUs (AMD EPYC).", "pydefect, finite-size charge corrections, 17 runs: 2 to 3 s each on 4 vCPUs (AMD EPYC), summing to 37 s.", "Its runs, timed or not, include those on the perfect crystal, and any on an element, but not those behind its hull of competing phases."]}}